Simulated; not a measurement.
{"formula": "Sc4Pd2Cu3", "space_group": "C2/m", "property": "orbital make-up of the electronic states", "method": {"name": "r²SCAN, with Löwdin's projections of the states", "program": "our DFT code", "known_error": "In our tests on 61 crystals, our DFT code and VASP agreed within 0.05 eV on a centre and 1 point on a share nine times in ten, but another choice of orbitals often changes a share by 10 to 60% of itself, and typically moves a centre by 0.1 eV, or by 0.3 for an early metal's d and 0.7 for a metal's p."}, "notes": ["Our DFT code projects the states on free atoms' orbitals, made orthogonal by Löwdin's method, and our own script averages over energy, so counts and shares are approximate.", "A shell's centre is the mean energy of the middle 80% of its filled states, over all its element's atoms, and its marks are the means around their 10% and 90% points. Its count includes its share of the bonds, so a formally empty shell has one too.", "Energies are from the Fermi level, and states are counted down to −12 eV, or −17 for Sc 3d. A shell may have gaps between its marks, so its centre is a mean and needn't be a level. Weight in a distant band can pull a mark far out, and the centre too.", "Densities of states are of both spins, and are converged to about 5%, except beside narrow peaks and in dips. Those at the Fermi level are averaged over about 0.1 eV, so beside a steep edge they take in its tail.", "The rest of the states lies in shells that aren't named, such as most elements' outer s, or in no orbital, as between the atoms. Most metals' empty p shells aren't projected on, so their neighbours' counts and shares take in part of that weight.", "The d shell of Sc is wide enough to take in part of the neighbours' states, so its weight in the filled states and at the Fermi level can be too high."], "values": {"filled_shells": {"Sc 3d": {"electrons_per_atom": 1.9, "centre_eV": -2.16, "lower_mark_eV": -4.5, "upper_mark_eV": -0.3}, "Pd 4d": {"electrons_per_atom": 9.3, "centre_eV": -3.68, "lower_mark_eV": -4.5, "upper_mark_eV": -2.4}, "Cu 3d": {"electrons_per_atom": 9.7, "centre_eV": -3.29, "lower_mark_eV": -4.2, "upper_mark_eV": -2.5}}, "states_at_the_fermi_level_per_eV_per_atom": 0.55, "mean_states_per_eV_per_atom_in_ranges_from_the_fermi_level": {"−1.5 to 0 eV": 0.49, "−0.3 to 0 eV": 0.56, "0 to 0.3 eV": 0.61, "0 to 1.5 eV": 0.93}, "shares_at_the_fermi_level_percent": {"Sc 3d": 56, "Pd 4d": 6, "Cu 3d": 5, "the rest": 32}, "states_at_the_fermi_level_per_eV_per_atom_of_its_element": {"Sc 3d": 0.7, "Pd 4d": 0.16, "Cu 3d": 0.083}}, "structure": {"cell": {"a": 8.505, "b": 4.344, "c": 8.306, "beta": 99.61}, "sites": [["Sc", "4i", 0.0542, 0, 0.3366], ["Sc", "4i", 0.348, 0, 0.1087], ["Pd", "4i", 0.2773, 0, 0.7561], ["Cu", "2a", 0, 0, 0], ["Cu", "4i", 0.3576, 0, 0.4535]], "relaxed_in": "r²SCAN", "starting_structure": "a calculated one from the Alexandria database"}, "ground_state": {"method": "r²SCAN", "program": "our DFT code", "energy_above_hull_meV_per_atom": 86, "magnetic_order": "none"}, "notes_on_the_results": {"notes": ["Within 1.5 eV of the Fermi level the density of states, per eV and atom and averaged over about 0.1 eV, is highest (1.28) at +1.20 eV. Within 1.5 eV of the Fermi level it is lowest (0.38) at −0.95 eV."]}, "run_times": {"this_property": ["Our DFT code, r²SCAN single point with density of states (9 atoms, 405 k-points, 2,312-point k-mesh for the density of states): 36 s on 16 vCPUs (AMD EPYC)."]}}